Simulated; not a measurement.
{"formula": "Pt2AuBi4", "space_group": "Fd-3m", "property": "orbital make-up of the electronic states", "method": {"name": "r²SCAN+rVV10, with Löwdin's projections of the states", "program": "our DFT code", "known_error": "In our tests on 61 crystals, our DFT code and VASP agreed within 0.05 eV on a centre and 1 point on a share nine times in ten, but another choice of orbitals often changes a share by 10 to 60% of itself, and typically moves a centre by 0.1 eV, or by 0.3 for an early metal's d and 0.7 for a metal's p."}, "notes": ["Our DFT code projects the states on free atoms' orbitals, made orthogonal by Löwdin's method, and our own script averages over energy, so counts and shares are approximate.", "A shell's centre is the mean energy of the middle 80% of its filled states, over all its element's atoms, and its marks are the means around their 10% and 90% points. Its count includes its share of the bonds, so a formally empty shell has one too.", "Energies are from the Fermi level, and states are counted down to −12 eV, or −17 for Bi 6s and Bi 6p. A shell may have gaps between its marks, so its centre is a mean and needn't be a level. Weight in a distant band can pull a mark far out, and the centre too.", "Densities of states are of both spins, and are converged to about 5%, except beside narrow peaks and in dips. Those at the Fermi level are averaged over about 0.1 eV, so beside a steep edge they take in its tail.", "The rest of the states lies in shells that aren't named, such as most elements' outer s, or in no orbital, as between the atoms. Most metals' empty p shells aren't projected on, so their neighbours' counts and shares take in part of that weight.", "These states are calculated without spin–orbit coupling, which would split Au 5d, Bi 6p and Pt 5d."], "values": {"filled_shells": {"Pt 5d": {"electrons_per_atom": 9.0, "centre_eV": -3.44, "lower_mark_eV": -4.8, "upper_mark_eV": -2.0}, "Au 5d": {"electrons_per_atom": 9.7, "centre_eV": -4.48, "lower_mark_eV": -5.3, "upper_mark_eV": -3.1}, "Bi 6s": {"electrons_per_atom": 1.9, "centre_eV": -10.9, "lower_mark_eV": -12.2, "upper_mark_eV": -5.2}, "Bi 6p": {"electrons_per_atom": 3.1, "centre_eV": -2.96, "lower_mark_eV": -5.5, "upper_mark_eV": -0.5}}, "states_at_the_fermi_level_per_eV_per_atom": 0.39, "mean_states_per_eV_per_atom_in_ranges_from_the_fermi_level": {"−1.5 to 0 eV": 0.6, "−0.3 to 0 eV": 0.44, "0 to 0.3 eV": 0.33, "0 to 1.5 eV": 0.36}, "shares_at_the_fermi_level_percent": {"Bi 6p": 75, "Pt 5d": 11, "Au 5d": 3, "Bi 6s": 3, "the rest": 8}, "states_at_the_fermi_level_per_eV_per_atom_of_its_element": {"Pt 5d": 0.14, "Au 5d": 0.087, "Bi 6s": 0.018, "Bi 6p": 0.51}}, "structure": {"origin_choice": 2, "cell": {"a": 11.581}, "sites": [["Pt", "16c", 0, 0, 0], ["Au", "8b", 0.375, 0.375, 0.375], ["Bi", "32e", 0.2375, 0.2375, 0.2375]], "relaxed_in": "r²SCAN+rVV10", "starting_structure": "a calculated one from the Alexandria database"}, "ground_state": {"method": "r²SCAN+rVV10", "program": "our DFT code", "energy_above_hull_meV_per_atom": 102, "magnetic_order": "none"}, "notes_on_the_results": {"notes": ["Within 1.5 eV of the Fermi level the density of states, per eV and atom and averaged over about 0.1 eV, is highest (0.90) at −1.00 eV. It stays above half of that from −1.33 to −0.33 eV. Within 1.5 eV of the Fermi level it is lowest (0.18) at +0.45 eV."]}, "run_times": {"this_property": ["Our DFT code, r²SCAN+rVV10 single point with density of states (14 atoms, 6×6×6 k-mesh, 10×10×10 k-mesh for the density of states): 39 s on 16 vCPUs (Intel Xeon)."]}}